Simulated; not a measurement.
{"formula": "Mn5Ge2", "space_group": "Ibam", "property": "magnetic moments under pressure", "method": {"name": "r²SCAN, from cells of slightly less and more volume with the shape and atoms relaxed, at 0 K", "program": "dft", "known_error": "In our tests of r²SCAN on three strongly magnetic metals, the net moment's fall with pressure was within 12% of the measured one in two of them, but three times too small in YFe₂, and in 29 crystals whose d ln m/d ln V was 1 or more, another meta-GGA found no magnetic order in half, and typically differed by a factor of two in the rest."}, "notes": ["The remaining notes are on the crystal's structure and ground state.", "r²SCAN can give a metal moments that are too large, or that the real one lacks, and can choose the wrong order.", "r²SCAN's large moments on Mn made several metals' volumes over 5% too large in our tests."], "caution": "Some of these results are doubtful; see the notes after them.", "values": {"log_moment_slope_with_log_volume": null, "hydrostatic_bulk_modulus_GPa": null}, "structure": {"cell": {"a": 6.264, "b": 12.098, "c": 5.38}, "sites": [["Mn", "4a", 0, 0, 0.25], ["Mn", "8g", 0, 0.2313, 0.25], ["Mn", "8j", 0.1833, 0.4038, 0], ["Ge", "8j", 0.2243, 0.6186, 0]], "relaxed_in": "r²SCAN", "starting_structure": "a calculated one from the Materials Project"}, "ground_state": {"method": "r²SCAN", "program": "dft", "energy_above_hull_meV_per_atom": 0, "magnetic_order": "ferrimagnetic"}, "notes_on_the_results": {"notes": ["Under pressure the cell's shape doesn't follow smoothly, so the numbers that follow may be far off, and don't count as results. With 2% less and more volume (steps of 0.02 in ln V), and the shape and atoms relaxed, in the same magnetic order, the pressure changes by +0.45 and −0.57 GPa, which is a bulk modulus of 25.5 GPa. Each 1% of volume changes a by 0.15%, b by 0.37% and c by 0.48%. The integral of the spin density's size, which is 2.71 μB per atom, changes by −3.20% when squeezed and by +2.96% when stretched, so d ln m/d ln V is 1.54. The net moment changes by −0.503 and +0.420 μB per formula unit.", "Its elastic constants didn't settle whether the structure is mechanically stable, and these results are for it with its symmetry kept.", "The remaining notes are on the crystal's structure and ground state.", "Learned potentials relaxed some other structures of this formula and put them higher, and DFT didn't calculate them, so one may still be lower."]}, "run_times": {"this_property": ["r²SCAN relaxation in a fixed cell, 8 runs (14 atoms, 432 k-points, spin-polarised): from 81 s to 2.4 min (both of those: 3 steps) on 16 vCPUs, summing to 13 min."]}}